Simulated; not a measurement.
{"formula": "Sr2AlSn2", "space_group": "Ibam", "property": "orbital make-up of the electronic states", "method": {"name": "r²SCAN, with Löwdin's projections of the states", "program": "our DFT code", "known_error": "In our tests on 61 crystals, our DFT code and VASP agreed within 0.05 eV on a centre and 1 point on a share nine times in ten, but another choice of orbitals often changes a share by 10 to 60% of itself, and typically moves a centre by 0.1 eV, or by 0.3 for an early metal's d and 0.7 for a metal's p."}, "notes": ["Our DFT code projects the states on free atoms' orbitals, made orthogonal by Löwdin's method, and our own script averages over energy, so counts and shares are approximate.", "A shell's centre is the mean energy of the middle 80% of its filled states, over all its element's atoms, and its marks are the means around their 10% and 90% points. Its count includes its share of the bonds, so a formally empty shell has one too.", "Energies are from the Fermi level, and states are counted down to −17 eV. A shell may have gaps between its marks, so its centre is a mean and needn't be a level. Weight in a distant band can pull a mark far out, and the centre too.", "Densities of states are of both spins, and are converged to about 5%, except beside narrow peaks and in dips. Those at the Fermi level are averaged over about 0.1 eV, so beside a steep edge they take in its tail.", "The rest of the states lies in shells that aren't named, such as most elements' outer s, or in no orbital, as between the atoms. Most metals' empty p shells aren't projected on, so their neighbours' counts and shares take in part of that weight.", "The empty d shell of Sr is projected on for the shares, and not for the counts.", "The d shell of Sr is wide enough to take in part of the neighbours' states, so its weight at the Fermi level can be too high.", "These states are calculated without spin–orbit coupling, which would split Sn 5p."], "values": {"filled_shells": {"Al 3p": {"electrons_per_atom": 2.2, "centre_eV": -3.54, "lower_mark_eV": -7.5, "upper_mark_eV": -1.2}, "Sn 5s": {"electrons_per_atom": 1.5, "centre_eV": -6.82, "lower_mark_eV": -8.5, "upper_mark_eV": -3.3}, "Sn 5p": {"electrons_per_atom": 3.6, "centre_eV": -1.53, "lower_mark_eV": -3.8, "upper_mark_eV": -0.2}}, "states_at_the_fermi_level_per_eV_per_atom": 0.61, "mean_states_per_eV_per_atom_in_ranges_from_the_fermi_level": {"−1.5 to 0 eV": 0.67, "−0.3 to 0 eV": 0.78, "0 to 0.3 eV": 0.53, "0 to 1.5 eV": 0.33}, "shares_at_the_fermi_level_percent": {"Sn 5p": 70, "Sr 4d": 24, "Al 3p": 2, "Sn 5s": 1, "the rest": 4}, "states_at_the_fermi_level_per_eV_per_atom_of_its_element": {"Sr 4d": 0.37, "Al 3p": 0.051, "Sn 5s": 0.011, "Sn 5p": 1.07}}, "structure": {"cell": {"a": 7.096, "b": 13.927, "c": 6.74}, "sites": [["Sr", "8j", 0.199, 0.3598, 0], ["Al", "4a", 0, 0, 0.25], ["Sn", "8j", 0.2161, 0.1124, 0]], "relaxed_in": "r²SCAN", "starting_structure": "a calculated one from the Alexandria database"}, "ground_state": {"method": "r²SCAN", "program": "our DFT code", "energy_above_hull_meV_per_atom": 84, "magnetic_order": "none"}, "notes_on_the_results": {"notes": ["Within 1.5 eV of the Fermi level the density of states, per eV and atom and averaged over about 0.1 eV, is highest (0.92) at the lower end of that range. Within 1.5 eV of the Fermi level it is lowest (0.096) at +0.60 eV."]}, "run_times": {"this_property": ["Our DFT code, r²SCAN single point with density of states, 2 runs (10 atoms, 6×6×6 k-mesh, 11×11×11 k-mesh for the density of states): 25 to 69 s each on 16 vCPUs.", "Of these, the runs added for the analysis of the shells (methods run: r²SCAN) used 6.7 vCPU-minutes.", "Of these, the runs added for the analysis of the Fermi level (methods run: r²SCAN) used 18 vCPU-minutes.", "A calculation may also rest on runs that weren't added for it."]}}